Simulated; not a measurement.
{"formula": "Pd2Ge", "space_group": "P-62m", "property": "relaxed structure and ground state", "method": {"name": "optB86b-vdW", "program": "VASP 6.6.1", "in_general": "The crystal is relaxed with density functional theory in VASP, a plane-wave PAW code, using optB86b-vdW, a nonlocal van der Waals functional, with spin. DFT starts from a learned potential's guess (PET-MAD or PET-OMat) where that lies near the starting structure, and from the starting structure too where the guess goes far. A few collinear magnetic orders are tried wherever a moment survives, and the relaxation keeps the starting symmetry unless such an order lowers it. All this is at 0 K, for perfectly ordered crystals, without zero-point energy, spin–orbit coupling or a Hubbard U. VASP gives the energies, forces and stresses, and our own optimiser moves the atoms and the cell, with the stress corrected for the finite cutoff."}, "structure": {"cell": {"a": 6.761, "c": 3.42}, "sites": [["Pd", "3f", 0.39, 0, 0], ["Pd", "3g", 0.7288, 0, 0.5], ["Ge", "1a", 0, 0, 0], ["Ge", "2d", "1/3", "2/3", 0.5]], "relaxed_in": "optB86b-vdW", "starting_structure": "a calculated one from the Materials Project", "before_relaxation": {"space_group": "P-62m", "cell": {"a": 6.693, "c": 3.498}, "sites": [["Pd", "3f", 0.3936, 0, 0], ["Pd", "3g", 0.7334, 0, 0.5], ["Ge", "1a", 0, 0, 0], ["Ge", "2d", "1/3", "2/3", 0.5]]}}, "values": {"volume_Å3_per_atom": 15.04, "density_g_per_cm3": 10.51, "formation_energy_eV_per_atom": -0.539, "band_gap_eV": 0.0, "magnetic_order": "none"}, "notes_on_the_results": {"notes": ["Relaxed Pd₂Ge: space group P-62m, 9 atoms in the primitive cell, 15.04 Å³ per atom, 10.51 g/cm³", "Neighbours: Pd1 has 5 Ge (1 at 2.64 and 4 at 2.70 Å) and 6 Pd (2 at 2.86 and 4 at 2.90 Å). Pd2 has 4 Ge (2 at 2.49 and 2 at 2.51 Å) and 6 Pd (2 at 2.86 and 4 at 2.90 Å). Ge1 has 9 Pd (6 at 2.51 and 3 at 2.64 Å) [tricapped trigonal prism]. Ge2 has 9 Pd (3 at 2.49 and 6 at 2.70 Å). The shortest Ge–Ge distance is 3.42 Å.", "Formation energy: −0.539 eV per atom, from fcc Pd (space group Fm-3m, ferromagnetic in optB86b-vdW, unlike the real metal) and Ge (space group Fd-3m).", "Magnetism: no moments. No lower state came from starting with parallel spins.", "Band gap (optB86b-vdW): none, so it is a metal. Its electrons could fill whole bands, but these overlap the next by at least 1.93 eV. The density of states at the Fermi level, averaged over about 0.1 eV, is 0.22 per eV per atom."]}, "run_times": {"this_calculation": ["VASP, optB86b-vdW single point, 4 runs (9 atoms): from 41 s (225 k-points, light settings) to 2.2 min (432 k-points) on 16 vCPUs, summing to 5.5 min.", "The learned potential PET-OMat, finite-difference Hessian to precondition DFT's relaxation, 2 runs (9 atoms): 11 to 15 s each on 4 vCPUs (AMD EPYC).", "VASP, optB86b-vdW relaxation, 2 runs (9 atoms, 4 steps): 3.7 min (225 k-points) and 4.4 min (432 k-points) on 16 vCPUs.", "VASP, optB86b-vdW single point with band energies (9 atoms, 432 k-points, bands at 98 k-points): 2.2 min on 16 vCPUs (AMD EPYC).", "Together these used 4.2 vCPU-hours."]}}